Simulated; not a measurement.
{"formula": "RbBi5Te8", "space_group": "C2/m", "property": "point defect", "of": {"defect": "Bi vacancy", "site": ["Bi", "4i", 0.2032, 0, 0.8471]}, "method": {"name": "r²SCAN+rVV10 supercell at one k-point, searched from several starting structures in PBEsol, corrected for its size, and set against HSE06's band edges", "program": "VASP 6.6.1, with our DFT code for the band edges and the permittivity, and pydefect 0.10.1 for the correction"}, "notes": ["Charges from +3 to −3 were calculated, in a supercell of 56 atoms whose images lie 13.2 Å apart. There, at one mean-value k-point, away from Γ, VASP relaxed 59 defect structures with PBEsol, and then, with r²SCAN+rVV10, the best at each charge that the defect held. A relaxation stops, often at its first step in the second functional, once it is predicted to gain under 4 meV more in the first or 8 meV in the second, and that gain is counted. One that runs out of steps may have up to 50 meV left. The size correction (after Kumagai and Oba) uses a static permittivity taken as 48 to 68 by axis. In our DFT code's perturbation theory with r²SCAN a polar vibration is too near zero in frequency to fix the permittivity, and that vibration is taken as real and very soft. Of three sites it is on the one that is lowest at a charge of −3, by 0.07 and 0.38 eV in PBEsol. Its other charges were started only there, and on another site its levels may differ.", "The remaining notes are on the crystal's structure and ground state.", "The ground state's two gaps alone don't show whether spin–orbit coupling has inverted the bands.", "Without spin–orbit coupling, the gap in r²SCAN+rVV10 of a compound of Pb, Bi or Po can be far wider than the real one, as it is in PbTe and Bi₂Te₃.", "With spin–orbit coupling a gap in r²SCAN+rVV10 is usually too narrow, unless the bands are inverted, so it needn't be nearer the real one than the gap without."], "caution": "Some of these results are doubtful; see the notes after them.", "values": {"host_band_gap_eV": 1.18, "stable_charges": [3, 1, -1, -3], "further_charges_may_be_stable": true, "transition_levels": [{"charges": "+3/+1", "above_valence_band_eV": 0.15, "below_conduction_band_eV": 1.03}, {"charges": "+1/-1", "above_valence_band_eV": 0.45, "below_conduction_band_eV": 0.73}, {"charges": "-1/-3", "above_valence_band_eV": 0.49, "below_conduction_band_eV": 0.69}], "formation_energy_with_fermi_level_at_valence_band_top_eV": {"+3": 0.33, "+2": 0.56, "+1": 0.63, "0": 1.39, "-1": 1.52, "-3": 2.5}, "formation_energy_with_fermi_level_in_mid_gap_eV": 0.74, "growth_for_these_energies": {"favours_the_defect": "most", "chemical_potentials_from_elements_at_0_K_eV": {"Bi": -0.67}, "in_equilibrium_with": ["the phases into which the crystal would decompose, in its place", "elemental Te", "solid Bi₂Te₃ from the Materials Project"]}, "opposite_growth": {"chemical_potentials_from_elements_at_0_K_eV": {"Bi": -0.04}, "in_equilibrium_with": ["the phases into which the crystal would decompose, in its place", "solid Bi₂Te₃ from the Materials Project", "solid Bi₄Te₃ from the Materials Project"], "adds_to_formation_energy_eV": 0.63}, "capture_of_a_carrier": {"charge_before": 0, "captures": "hole", "zero_phonon_line_eV": 0.76, "relaxation_energy_eV": 0.68, "mean_phonon_energy_meV": 5, "huang_rhys_factor": 129.2, "classical_barrier_to_nonradiative_capture_eV": 0.0, "emission_peak_if_radiative_eV": null, "emission_width_at_300_K_eV": null}}, "structure": {"cell": {"a": 22.764, "b": 4.426, "c": 10.767, "beta": 103.05}, "sites": [["Rb", "2a", 0, 0, 0], ["Bi", "2d", 0, 0.5, 0.5], ["Bi", "4i", 0.1543, 0, 0.4658], ["Bi", "4i", 0.2032, 0, 0.8471], ["Te", "4i", 0.0724, 0, 0.6706], ["Te", "4i", 0.2666, 0, 0.3453], ["Te", "4i", 0.3369, 0, 0.9917], ["Te", "4i", 0.4176, 0, 0.6983]], "relaxed_in": "r²SCAN+rVV10", "starting_structure": "a guess, made by putting other elements into a known structure and scaling its cell"}, "ground_state": {"method": "r²SCAN+rVV10", "program": "our DFT code", "energy_above_hull_meV_per_atom": 34, "magnetic_order": "none"}, "notes_on_the_results": {"notes": ["Aligned by the mean electrostatic potential, HSE06's valence-band top lies 0.15 eV below r²SCAN+rVV10's, and its conduction-band bottom 0.05 eV above r²SCAN+rVV10's, whose gap is 0.98 eV with the supercell's settings. These values leave out spin–orbit coupling, which narrows the ground state's gap by 0.54 eV. Unless it is said below, a deep level stays put while those edges move, so its depth changes by that edge's shift.", "The level (+3/+1) takes more than one electron at once, but there the charge +2 lies 0.08 eV higher, so near that a negative U isn't shown. The level (+1/−1) takes more than one electron at once (negative U), and there the charge 0 lies 0.31 eV higher. The level (−1/−3) takes more than one electron at once (negative U), and there the charge −2 lies 0.26 eV higher with its hole self-trapped (and its self-interaction taken out).", "At a charge of −3, its 6 nearest Te (at first 3.07 to 3.21 Å away) move by up to 0.2 Å outwards and 0.2 Å inwards. At a charge of −1, one Te atom nearby moves 1.2 Å towards the site, and then has 1 Te at 2.77 Å and 2 Bi at 3.10 to 3.20 Å, while one other Te atom moves 0.8 Å towards the site. At a charge of +1, one Te atom nearby moves 2.6 Å, into the empty site, and then has 4 Te at 2.86 to 3.37 Å. At a charge of +3, one Te atom nearby moves 3.4 Å, into the empty site, and then has 5 Te at 2.83 to 3.22 Å.", "These energies put the crystal 34 meV per atom above its competing phases of other formulas, so it is taken as level with them, which narrows the chemical potentials' range or fixes them.", "At a charge of 0 the defect can capture a hole from the valence-band top, which frees 0.76 eV. The atoms then move, by 10.4 amu^½ Å in mass-weighted distance, and give 0.68 eV to phonons, so the emission peaks at 0.08 eV. Of that relaxation, 0.05 eV is the correction for the cell's size, mostly for the ions' polarisation beyond it. The motion and its forces are only those within the cell. By the forces that set off that motion, the phonons' mean energy is 5 meV, and so the Huang–Rhys factor is 129. That makes the band 0.14 eV wide at half its height in the cold, and 0.44 eV at 300 K. The two states' parabolas cross 0.00 eV up, which is the classical barrier to capture without light. Any error in HSE06's gap passes into these energies. This capture is at the level (+1/0), 0.76 eV above the valence-band top and 0.42 eV below the conduction-band bottom. That isn't among the levels above, since the state at a charge of 0 misses being stable by 0.31 eV where it comes nearest. In that state, with one unpaired electron and 69% of the atoms' spin on two Te, one Te atom nearby moves 2.1 Å towards the site, and then has 1 Te at 2.75 Å and 1 Bi at 3.27 Å. Stiff modes rule the phonons' mean energy, so the Huang–Rhys factor is a lower bound. By these energies so much of what the capture frees goes to phonons that it would hardly give light, so its peak and width are only for information. In our tests in GaN, this method's emission peaks were 0.15 to 0.9 eV too low.", "At a charge of +1 at least one starting structure didn't settle, or rearranged the whole cell, and is left out. At a charge of −1 or above, the vacancy's holes can bond the anions around it in many ways. So further starting structures brought those anions together, or moved one towards the empty site. The most promising new structures, if any, were also relaxed in r²SCAN+rVV10, and count where it finds them clearly lower. A still lower one isn't ruled out. That near the valence-band top, and at so high a charge, (+3/+1) may not lie in the gap at all, given the error of the correction for the cell's size.", "With the Fermi level at the valence-band top, the formation energy is 2.27 eV at a charge of −2. By these runs that charge is never stable.", "With the Fermi level less than 0.34 eV below the conduction-band bottom its energy is below zero, so it would form until it had pushed the Fermi level back.", "At a charge of +1 and +3 it has in effect become Te on Bi's site beside a vacancy of Te. No barrier to that change was calculated, so a plain vacancy may persist, with other levels. Only the nearest neighbours are listed, so longer bonds may be left out."], "on_the_method": {"known_error": "This sort of defect wasn't checked systematically, but donors' levels deeper than 0.1 eV were 0.4 eV from measured ones on average, and anion vacancies' 0.6 eV; formation energies were 0.5 eV off for Schottky and Frenkel pairs, nearly all in halides, and a like calculation of neutral oxygen vacancies was 0.8 eV off."}}, "run_times": {"this_property": ["Our DFT code, r²SCAN single point (14 atoms, 25 k-points): 14 s on 4 vCPUs (Intel Xeon).", "Our DFT code, r²SCAN single point (14 atoms, 96 k-points): 15 s on 16 vCPUs (Intel Xeon).", "Our DFT code, r²SCAN single point with band energies, 3 runs (14 atoms, 25 k-points): from 12 s (bands at 30 k-points) to 25 s (bands at 61 k-points) on 16 vCPUs, summing to 51 s.", "Our DFT code, r²SCAN single point with band energies (14 atoms, 60 k-points, bands at 4 k-points): 25 s on 4 vCPUs (Intel Xeon).", "Our DFT code, HSE06 single point with band energies (14 atoms, 36 k-points, bands at 7 k-points): 4.2 min on 32 vCPUs (Intel Xeon).", "Our DFT code, r²SCAN DFPT Γ-point phonons, permittivity and Born charges with their ground state (14 atoms, 60 k-points, 160-point k-mesh for the density and further k-points of its own for the field's response): 11 min on 16 vCPUs (Intel Xeon).", "Our DFT code, r²SCAN DFPT Γ-point phonons with their ground state (14 atoms, 192 k-points): 5.5 min on 16 vCPUs (Intel Xeon).", "pydefect, finite-size charge corrections, 71 runs: 1 to 4 s each on 4 vCPUs (AMD EPYC), summing to 2.6 min.", "Its runs, timed or not, include those on the perfect crystal, and any on an element, but not those behind its hull of competing phases."]}}